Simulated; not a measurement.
{"formula": "W2C", "space_group": "P-31m", "property": "dilute substitutional solute", "of": {"solute": "F", "on_the_site_of": "C"}, "method": {"name": "r²SCAN supercell, relaxed in a fixed cell and corrected for its strain", "program": "dft", "known_error": "In pure non-magnetic metals, plain r²SCAN missed 22 measured heats of solution by 0.13 eV on average and up to 0.5, 32 changes of volume by 0.6 Å³ and up to 3.8, with transition metals' the worst, and 18 bindings with a vacancy by 0.07 eV and up to 0.2, and all three heats at saturation were 0.3 to 0.7 eV too high; no compound was checked."}, "notes": ["One atom of F took the place of one of C in a supercell of 72 atoms that repeats every 9.5 Å, and the atoms were relaxed in the fixed cell. Each of two unlike sites was calculated.", "An element's sites are numbered in the order in which the structure lists them.", "The values leave out spin–orbit coupling."], "caution": "Some of these results are doubtful; see the notes after them.", "values": {"replaces": "C", "site": ["C", "1a", 0, 0, 0], "heat_of_solution_from_its_element_eV": -0.47, "chemical_potential_of_the_replaced_atom_for_that_heat_from_its_element_eV": -0.35, "heat_of_solution_at_saturation_eV": 2.9, "change_of_volume_Å3_per_solute_atom": 4.3}, "structure": {"cell": {"a": 5.226, "c": 4.744}, "sites": [["W", "6k", 0.3321, 0, 0.2476], ["C", "1a", 0, 0, 0], ["C", "2d", "1/3", "2/3", 0.5]], "relaxed_in": "r²SCAN", "starting_structure": "a calculated one from the Open Quantum Materials Database"}, "ground_state": {"method": "r²SCAN", "program": "dft", "energy_above_hull_meV_per_atom": 127, "magnetic_order": "none"}, "notes_on_the_results": {"notes": ["Its heat of solution on C1 is −0.47 eV, counted from F₂ molecules, so dissolving it gives off heat. By these energies the host lies above a mixture of other phases, and so can't grow in equilibrium. The conditions that those would set stand in for its growth, with a chemical potential, counted from the element at 0 K, of −0.35 eV for C. The heat would be 0.73 eV on C2. At saturation the heat on C1 is 2.90 eV, with chemical potentials, counted from the elements at 0 K, of −3.37 eV for F and −0.35 eV for C, in equilibrium with elemental W, solid WC from the Materials Project and solid WF₆ from the Materials Project. The higher the heat at saturation, the less dissolves there. The other elements' sites weren't calculated, and may be cheaper. The host lies 127 meV per atom above its competing phases of other formulas, and is taken as level with them for the chemical potentials, which is a convention: setting them by the host and some of those phases could move a heat by many times that much.", "With the F on C1, relaxing moves the nearest atoms: 6 W by between 0.06 Å inwards and 0.13 Å outwards. The F ends 1.85 Å off the site, and as nearest neighbours has 3 W at 2.22 Å. By the cell's stress and the host's bulk modulus, each atom of F would swell the crystal by 4.3 Å³, or 34% of a mean atom's volume. For the fixed cell's strain, 0.01 eV has been taken off its energy there. This state has no moments, and no run started with one on the solute.", "On C2 the F would change the volume by +5.5 Å³, ends 1.68 Å off the site, and has 3 W at 2.06 Å.", "No site between the atoms was calculated. Each cell was relaxed again after the F had been pushed 0.3 Å off its place, so that no symmetry could hold it. That lowered the cell's energy by 2.95 eV for the lone F on C1 and 0.98 eV for the lone F on C2, and the results above are for those forms. A lower form may still have been missed. Zero-point motion and the entropy of vibrations are left out.", "The remaining notes are on the crystal's structure and ground state.", "Another structure of this formula, one from the Materials Project in space group Pbcn, lies 16 meV per atom below the crystal."]}, "run_times": {"this_property": ["Choice of a supercell: 2 s on 16 vCPUs (AMD EPYC).", "r²SCAN single point (9 atoms, 1,536 k-points): 30 s on 4 vCPUs (AMD EPYC).", "r²SCAN single point (9 atoms, 1,536 k-points): 3 s on one H100 GPU.", "r²SCAN single point, 9 runs: from 7 s (9 atoms, 1,536 k-points) to 7.4 min (72 atoms, 192 k-points) on 16 vCPUs (AMD EPYC), summing to 27 min.", "r²SCAN relaxation in a fixed cell, 8 runs (72 atoms, 3×3×3 k-mesh): from 36 s (7 steps) to 4.5 min (12 steps) on 16 vCPUs (AMD EPYC), summing to 17 min.", "Together these used 12 vCPU-hours and 3 s of an H100.", "Its runs, timed or not, include those on the perfect crystal, but not any shared ones behind its elements' energies and its competing phases."]}}